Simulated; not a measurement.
{"formula": "Mg2TeSe", "space_group": "Cm", "property": "point defect", "of": {"defect": "Se vacancy", "site": ["Se", "2a", 0.9257, 0, 0.2862]}, "method": {"name": "DD-RSH-CAM supercell at one k-point, with the atoms held where r²SCAN+rVV10 left them after a search in PBEsol, and corrected for its size", "program": "VASP 6.6.1, with our DFT code for the band gap and the permittivities, and pydefect 0.10.1 for the correction", "known_error": "Seven anion vacancies' levels were 0.2 eV from measured ones on average."}, "notes": ["Charges from +2 to −2 were calculated, in a supercell of 48 atoms whose images lie 11.5 Å apart. There, at one mean-value k-point, away from Γ, VASP relaxed 14 defect structures with PBEsol, and then, with r²SCAN+rVV10, the best at each charge that the defect held. A relaxation stops, often at its first step in the second functional, once it is predicted to gain under 4 meV more in the first or 8 meV in the second, and that gain is counted. One that runs out of steps may have up to 50 meV left. The size correction (after Kumagai and Oba) uses a static permittivity of 7.0 to 7.1 by axis. Of two sites it is on the one that is lowest at a charge of +2, by 0.14 eV in PBEsol. Its other charges were started only there, and on another site its levels may differ.", "The remaining notes are on the crystal's structure and ground state.", "The gap in r²SCAN+rVV10 is typically 20 to 30% too narrow, by our tests.", "With spin–orbit coupling a gap in r²SCAN+rVV10 is usually too narrow, so it needn't be nearer the real one than the gap without."], "caution": "Some of these results are doubtful; see the notes after them.", "values": {"host_band_gap_eV": 3.75, "stable_charges": [2, 0, -1], "transition_levels": [{"charges": "+2/0", "above_valence_band_eV": 2.04, "below_conduction_band_eV": 1.71}, {"charges": "0/-1", "above_valence_band_eV": 3.24, "below_conduction_band_eV": 0.5}]}, "structure": {"cell": {"a": 14.476, "b": 4.377, "c": 7.567, "beta": 100.3}, "sites": [["Mg", "2a", 0, 0, 0], ["Mg", "2a", 0.2345, 0, 0.7426], ["Mg", "2a", 0.4795, 0, 0.4596], ["Mg", "2a", 0.7451, 0, 0.2121], ["Te", "2a", 0.4294, 0, 0.7971], ["Te", "2a", 0.6741, 0, 0.5307], ["Se", "2a", 0.1814, 0, 0.0488], ["Se", "2a", 0.9257, 0, 0.2862]], "relaxed_in": "r²SCAN+rVV10", "starting_structure": "a calculated one from the Alexandria database"}, "ground_state": {"method": "r²SCAN+rVV10", "program": "our DFT code", "energy_above_hull_meV_per_atom": 26, "magnetic_order": "none"}, "notes_on_the_results": {"notes": ["VASP then ran DD-RSH-CAM on five of the defect's structures and on the perfect cell, with the atoms held. Those are the states that were stable in r²SCAN or might become so, and the hybrid hasn't tested any other charge. The valence-band top is the perfect cell's highest level, moved by r²SCAN's step from its k-point to the true top, and the gap of 3.7 eV is DD-RSH-CAM's by our DFT code. These values leave out spin–orbit coupling, which narrows the ground state's gap by 0.10 eV. DD-RSH-CAM's share of exact exchange falls from 100% at short range to 21% at long range, which is the inverse of the crystal's electronic permittivity, and is half way between at 0.4 Å.", "As the Fermi level rises through the gap, the defect's charge goes from +2 to 0, then −1. (+2/0) lies 2.04 eV above the valence-band top and 1.71 eV below the conduction-band bottom. It takes more than one electron at once (negative U), and there the charge +1 lies 0.16 eV higher. (0/−1) lies 3.24 eV above the valence-band top and 0.50 eV below the conduction-band bottom.", "Counting from the valence-band top, the study from r²SCAN+rVV10's energies, in HSE06's gap of 3.0 eV, has (+2/0) at 1.41 eV; (0/−1) at 2.76 eV. That puts (+2/0) 1.60 eV and (0/−1) 0.26 eV below HSE06's conduction-band bottom.", "At a charge of +2, its 4 nearest Mg (at first 2.59 Å away) move about 0.8 Å outwards. At a charge of 0, its 4 nearest Mg (at first 2.59 Å away) move about 0.3 Å inwards. At a charge of −1, with one unpaired electron and 45% of the atoms' spin on three Mg, its 4 nearest Mg (at first 2.59 Å away) move by 0.3 to 0.5 Å inwards.", "Another form of this crystal is 3 meV per atom lower, so this one may be unstable to a distortion that this supercell can't hold."]}, "run_times": {"this_property": ["Our DFT code, r²SCAN DFPT permittivity and Born charges with their ground state (8 atoms, 72 k-points, further k-points of its own for the field's response): 25 s on 16 vCPUs (AMD EPYC).", "Our DFT code, RPA@r²SCAN dielectric matrix at one q-point with its ground state (8 atoms, 3 k-points, 984 empty bands, 150 eV screening cutoff): 13 s on 16 vCPUs (AMD EPYC).", "Our DFT code, DD-RSH-CAM single point (8 atoms, 48 k-points): 38 s on 16 vCPUs (AMD EPYC).", "Our DFT code, DD-RSH-CAM's screened stand-in single point with band energies (8 atoms, 48 k-points, bands at 1 k-point): 51 s on 16 vCPUs (AMD EPYC).", "Our DFT code, r²SCAN single point, 2 runs (8 atoms): 9 s (48 k-points) and 21 s (160 k-points) on 4 vCPUs (AMD EPYC).", "Our DFT code, r²SCAN single point with band energies, 3 runs (8 atoms, 48 k-points): from 12 s (bands at 16 k-points) to 26 s (bands at 97 k-points) on 4 vCPUs (AMD EPYC), summing to 50 s.", "Our DFT code, HSE06 single point with band energies (8 atoms, 48 k-points, bands at 1 k-point): 46 s on 16 vCPUs (AMD EPYC).", "Our DFT code, r²SCAN single point with band energies (8 atoms, 80 k-points, bands at 4 k-points): 24 s on 4 vCPUs (Intel Xeon).", "Our DFT code, r²SCAN DFPT Γ-point phonons, permittivity and Born charges with their ground state (8 atoms, 72 k-points, further k-points of its own for the field's response): 55 s on 16 vCPUs (Intel Xeon).", "pydefect, finite-size charge corrections, 19 runs: 2 to 3 s each on 4 vCPUs, summing to 40 s.", "Its runs, timed or not, include those on the perfect crystal, and the semilocal search for the defect's structures."]}}